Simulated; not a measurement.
{"material": "amorphous SiO₂/largely crystalline HfO₂ with an oxide layer of 75% Be and 25% Sr", "family": "dipole layers between amorphous silica and largely crystalline hafnia", "design": {"dopant": "Be", "codopant": "Sr", "share": 25}, "added_cations_1e14_per_cm2": {"Be": 5.44, "Sr": 1.81}, "method": "Learned potentials made this structure. NEP89 quenched the two films, and PET-MAD relaxed them, and then, with every mass set to 25 u, melted the middle of the stack at 5000 K, held it at 3200 K for 4.5 ps, cooled it to 1400 K in 9 ps and then to 100 K, and relaxed it. r²SCAN at 500 eV (PAW, Γ point, dipole correction) then relaxed it for up to 12 steps, towards 0.12 eV/Å. Atoms tagged 0 stayed where the potentials put them, and those tagged 2 moved as one body. The undoped stacks' and crystalline oxides' values were calculated beforehand in the DFT code, with the same PAW files. A threshold shift is the vacuum step of a blank, which is the same stack with a layer of HfO₂, less this stack's.", "check_against_measurements": "This method missed its check: for six elements, differences between mean shifts were 0.32 V off, where 0.25 was allowed and predicting no change gives 0.44. That supports a large change's direction, and not its size. The other quantities are unchecked. No measured shift was compared for Be. Measured with Sr alone, in other stacks: the most negative of five caps of unknown dose (Kirsch et al., Applied Physics Letters, 2008), whose shifts were 0.25 to 0.6 V in size (Sivasubramani et al., VLSI Symposium 2007).", "limits": "There is no silicon channel, gate metal or fixed charge, and the layer was put at the interface by hand. The potentials have no explicit long-range electrostatics. PET-MAD's energies favour large dipoles more than r²SCAN's do, so it probably exaggerates differences between layers. The slab's free faces can set its gap. The melt's height is fixed by an assumed volume for each oxide, which the added thickness mostly repeats.", "note": "This is one small glass. Its step scatters from glass to glass by 0.6 to 1.2 V, depending on the layer, so only the mean of many is a prediction. A state's shares are as the DFT code divides it among the atoms, and another division would give other shares.", "zero_of_the_shifts": "The blank only adds HfO₂ to HfO₂, which should shift nothing, yet its vacuum step lies 0.26 ± 0.05 V from that of the stack with no layer, for an unknown cause. So the zero of these shifts is unsure by about that much, and those from the blank were mostly more negative than the measured ones.", "threshold_shift_of_all_cells_V": {"mean": -0.321, "standard_error": 0.072, "cells": 128, "mean_from_the_stack_with_no_layer": -0.056}, "r2SCAN": {"vacuum_step_hafnia_less_silica_eV": -1.173, "slab_gap_eV": 4.577, "highest_filled_state_shares": {"O": 0.95, "Si": 0.0, "Hf": 0.04, "Sr": 0.0, "Be": 0.0}, "lowest_empty_state_shares": {"O": 0.39, "Si": 0.0, "Hf": 0.6, "Sr": 0.0, "Be": 0.0}, "threshold_shift_V": 0.406, "largest_force_left_eV_per_angstrom": 0.061, "dopants": {"Be": {"effective_coordination_number": 3.08, "oxygen_bond_angstrom": 1.564, "share_of_its_oxygens_on_Si": 0.53, "share_of_its_oxygens_on_Hf": 0.53}, "Sr": {"effective_coordination_number": 5.21, "oxygen_bond_angstrom": 2.503, "share_of_its_oxygens_on_Si": 0.42, "share_of_its_oxygens_on_Hf": 0.75}}, "Si_O_Si_bridges": 42, "oxygens_on_one_Si": 12, "O_O_bonds": 0}, "structure_from_the_learned_potentials": {"cell_angstrom": [10.5, 10.5, 28.0], "elements": "O Si Si O O Si Si O O Si O O O O O O Si Si O O O O O Si O O O O O Si O O Si Si Si O O O O O Si O Si O O Si O Si O O O O O O Si Si Si O Si O Si O O O O O Si Si Si O O O O O Hf O O O O O Hf O Hf O Hf O O O O Hf O O O O O Hf O Hf Hf O Hf O O Hf Hf O O O O Hf O O Hf O O Hf Hf O Hf Hf O Hf Hf O O O Hf O O O O Hf O Hf O O Hf Hf O O O O O O O O O O Sr Be O O Be O Sr Be Be Be Be O", "tags": "1000100101101101111100110000111110100111001011001001100111001011001001112222122121212212112222211222212112121122122112121111112121122112221111111111111111111111", "positions_angstrom": [[1.29, 1.475, 10.315], [0.858, 0.258, 6.56], [0.683, 7.931, 6.212], [0.767, 7.976, 7.842], [2.374, 9.974, 11.758], [5.648, 7.048, 6.467], [1.409, 3.101, 6.625], [1.198, 6.342, 13.015], [6.904, 7.275, 5.414], [1.949, 3.281, 12.634], [3.88, 6.848, 12.915], [8.52, 2.298, 8.088], [5.557, 2.311, 12.236], [5.691, 10.298, 11.691], [2.857, 6.079, 7.932], [6.003, 7.658, 11.609], [10.047, 3.104, 14.632], [5.453, 1.31, 11.017], [9.839, 5.102, 11.645], [2.295, 8.468, 9.529], [10.346, 3.455, 6.367], [1.143, 9.414, 5.678], [3.959, 1.208, 10.368], [9.634, 9.08, 11.427], [4.306, 6.373, 5.811], [8.108, 4.556, 6.866], [7.948, 8.412, 7.499], [8.141, 2.042, 5.614], [8.918, 10.209, 17.205], [7.595, 2.592, 9.411], [5.993, 3.894, 14.286], [1.389, 6.225, 10.281], [0.436, 6.291, 11.581], [8.178, 8.204, 5.878], [6.544, 9.054, 11.065], [1.36, 10.481, 8.083], [1.685, 6.778, 5.684], [1.903, 3.75, 11.048], [6.392, 9.217, 9.485], [5.487, 5.03, 11.878], [8.206, 0.493, 6.168], [6.148, 6.028, 7.615], [6.936, 2.934, 15.192], [6.993, 0.261, 7.263], [10.325, 9.734, 12.76], [4.87, 6.46, 11.641], [1.627, 2.932, 8.212], [8.802, 3.104, 6.691], [10.242, 9.54, 9.991], [5.395, 8.51, 7.196], [6.852, 3.969, 9.117], [8.423, 3.113, 10.72], [4.009, 6.588, 10.254], [9.749, 0.4, 6.682], [2.838, 5.842, 6.338], [1.193, 3.017, 9.753], [9.189, 4.508, 10.309], [2.635, 1.795, 12.594], [6.639, 9.308, 7.931], [1.596, 1.596, 5.992], [2.574, 0.945, 11.174], [2.412, 4.269, 6.052], [8.063, 9.346, 11.512], [6.564, 1.444, 9.842], [9.667, 7.594, 5.689], [8.064, 9.692, 5.173], [2.646, 6.859, 9.419], [0.899, 9.18, 8.933], [7.376, 5.182, 8.183], [8.5, 5.667, 9.322], [0.452, 3.012, 13.263], [10.381, 3.883, 9.438], [4.615, 6.592, 21.015], [4.285, 8.342, 22.826], [3.136, 10.092, 22.4], [7.094, 4.842, 22.78], [9.266, 3.44, 17.952], [9.538, 8.345, 22.824], [7.137, 10.095, 20.821], [0.656, 8.407, 19.146], [0.473, 1.342, 21.294], [6.873, 3.524, 16.722], [5.73, 4.841, 21.302], [8.417, 8.371, 18.815], [3.14, 3.092, 22.398], [1.842, 4.847, 22.776], [4.549, 8.434, 15.167], [7.142, 6.586, 20.819], [5.864, 6.764, 17.099], [7.397, 10.14, 18.673], [4.613, 3.092, 21.007], [4.611, 10.095, 21.016], [9.864, 6.596, 21.011], [1.84, 1.342, 22.766], [9.537, 4.847, 22.827], [2.192, 10.059, 18.728], [8.948, 6.182, 17.793], [8.393, 6.592, 22.404], [5.728, 1.344, 21.305], [9.535, 1.338, 22.822], [8.391, 3.093, 22.409], [2.844, 4.297, 13.456], [1.887, 3.096, 20.814], [2.618, 3.055, 18.72], [0.706, 6.373, 15.131], [7.143, 3.093, 20.822], [3.394, 1.165, 18.974], [9.863, 3.096, 21.018], [0.739, 1.192, 19.249], [10.03, 1.485, 17.694], [9.857, 10.092, 21.005], [7.096, 8.342, 22.772], [1.904, 0.883, 15.786], [1.887, 10.089, 20.813], [1.892, 6.592, 20.814], [7.327, 3.078, 18.648], [7.15, 6.676, 18.649], [4.282, 1.347, 22.826], [4.789, 8.451, 17.197], [3.139, 6.591, 22.402], [3.622, 1.669, 15.388], [4.816, 1.262, 17.135], [1.941, 6.529, 18.736], [3.201, 8.184, 18.486], [0.551, 4.98, 19.14], [0.863, 10.159, 17.164], [0.478, 4.846, 21.299], [10.452, 1.756, 15.489], [1.844, 8.344, 22.771], [8.435, 2.972, 14.519], [3.108, 5.063, 18.341], [8.391, 10.092, 22.402], [7.093, 1.346, 22.781], [9.926, 8.398, 17.49], [5.927, 8.381, 19.166], [4.284, 4.838, 22.821], [0.477, 8.346, 21.296], [5.725, 8.343, 21.302], [10.087, 8.106, 15.186], [6.057, 1.421, 18.94], [0.93, 6.895, 17.029], [1.543, 2.419, 17.198], [4.325, 3.075, 17.662], [9.937, 7.535, 11.54], [8.494, 1.354, 19.012], [6.291, 1.461, 15.456], [3.392, 10.228, 16.938], [1.504, 9.931, 14.394], [4.59, 4.838, 16.154], [2.729, 5.824, 13.421], [6.415, 4.836, 19.183], [10.44, 4.571, 15.259], [3.795, 7.438, 14.381], [6.031, 10.002, 17.166], [4.904, 0.169, 13.975], [5.647, 3.792, 12.764], [1.386, 9.997, 12.864], [9.787, 4.9, 18.186], [0.067, 9.26, 14.309], [2.73, 6.427, 14.993]]}, "structure_after_r2SCAN": {"cell_angstrom": [10.5, 10.5, 28.0], "elements": "O Si Si O O Si Si O O Si O O O O O O Si Si O O O O O Si O O O O O Si O O Si Si Si O O O O O Si O Si O O Si O Si O O O O O O Si Si Si O Si O Si O O O O O Si Si Si O O O O O Hf O O O O O Hf O Hf O Hf O O O O Hf O O O O O Hf O Hf Hf O Hf O O Hf Hf O O O O Hf O O Hf O O Hf Hf O Hf Hf O Hf Hf O O O Hf O O O O Hf O Hf O O Hf Hf O O O O O O O O O O Sr Be O O Be O Sr Be Be Be Be O", "tags": "1000100101101101111100110000111110100111001011001001100111001011001001112222122121212212112222211222212112121122122112121111112121122112221111111111111111111111", "positions_angstrom": [[1.314, 1.584, 10.356], [0.858, 0.258, 6.56], [0.683, 7.931, 6.212], [0.767, 7.976, 7.842], [2.422, 10.086, 11.696], [5.648, 7.048, 6.467], [1.409, 3.101, 6.625], [1.298, 6.493, 12.984], [6.904, 7.275, 5.414], [2.12, 3.486, 12.549], [4.011, 7.027, 12.839], [8.52, 2.298, 8.088], [5.709, 2.391, 12.295], [5.7, 10.361, 11.717], [2.857, 6.079, 7.932], [6.128, 7.707, 11.541], [10.308, 3.417, 14.578], [5.505, 1.398, 11.074], [9.849, 5.24, 11.637], [2.313, 8.503, 9.51], [10.346, 3.455, 6.367], [1.143, 9.414, 5.678], [4.018, 1.376, 10.416], [9.668, 9.203, 11.444], [4.306, 6.373, 5.811], [8.108, 4.556, 6.866], [7.948, 8.412, 7.499], [8.141, 2.042, 5.614], [9.21, 10.533, 17.068], [7.64, 2.625, 9.436], [6.202, 4.148, 14.226], [1.396, 6.312, 10.284], [0.46, 6.415, 11.591], [8.178, 8.204, 5.878], [6.585, 9.151, 11.061], [1.36, 10.481, 8.083], [1.685, 6.778, 5.684], [2.088, 3.863, 10.942], [6.416, 9.291, 9.485], [5.561, 5.111, 11.807], [8.206, 0.493, 6.168], [6.148, 6.028, 7.615], [7.244, 3.382, 15.199], [6.993, 0.261, 7.263], [10.39, 9.9, 12.739], [4.958, 6.547, 11.573], [1.627, 2.932, 8.212], [8.802, 3.104, 6.691], [10.25, 9.596, 9.979], [5.395, 8.51, 7.196], [6.852, 3.969, 9.117], [8.486, 3.186, 10.714], [4.054, 6.655, 10.212], [9.749, 0.4, 6.682], [2.838, 5.842, 6.338], [1.251, 3.103, 9.751], [9.232, 4.592, 10.311], [2.657, 1.94, 12.616], [6.639, 9.308, 7.931], [1.596, 1.596, 5.992], [2.625, 1.078, 11.2], [2.412, 4.269, 6.052], [8.094, 9.496, 11.538], [6.635, 1.474, 9.908], [9.667, 7.594, 5.689], [8.064, 9.692, 5.173], [2.667, 6.895, 9.408], [0.899, 9.18, 8.933], [7.376, 5.182, 8.183], [8.495, 5.7, 9.305], [0.608, 3.378, 13.161], [10.449, 3.99, 9.463], [4.991, 6.967, 20.904], [4.661, 8.717, 22.715], [3.512, 10.467, 22.29], [7.47, 5.217, 22.669], [9.623, 3.775, 17.844], [9.914, 8.72, 22.713], [7.512, 10.471, 20.71], [1.002, 8.778, 19.05], [0.849, 1.718, 21.183], [7.228, 4.136, 16.646], [6.105, 5.217, 21.191], [8.748, 8.737, 18.734], [3.515, 3.467, 22.287], [2.218, 5.223, 22.666], [4.782, 8.608, 15.104], [7.518, 6.961, 20.708], [6.218, 7.117, 17.02], [7.712, 10.496, 18.526], [4.988, 3.467, 20.896], [4.987, 10.47, 20.905], [10.24, 6.971, 20.9], [2.216, 1.718, 22.656], [9.913, 5.223, 22.716], [2.498, 10.402, 18.625], [9.308, 6.53, 17.712], [8.768, 6.968, 22.293], [6.103, 1.72, 21.194], [9.911, 1.713, 22.711], [8.767, 3.468, 22.298], [3.056, 4.496, 13.328], [2.263, 3.471, 20.703], [2.901, 3.38, 18.565], [0.898, 6.656, 15.104], [7.519, 3.468, 20.711], [3.736, 1.523, 18.864], [10.239, 3.472, 20.907], [1.11, 1.606, 19.115], [10.366, 1.797, 17.548], [10.233, 10.468, 20.894], [7.472, 8.717, 22.661], [2.255, 1.111, 15.602], [2.263, 10.465, 20.702], [2.267, 6.967, 20.703], [7.679, 3.447, 18.532], [7.507, 7.025, 18.553], [4.658, 1.722, 22.715], [5.093, 8.756, 17.139], [3.515, 6.966, 22.291], [4.047, 1.725, 15.202], [5.078, 1.573, 17.088], [2.287, 6.872, 18.64], [3.536, 8.512, 18.445], [0.9, 5.312, 19.021], [1.161, 10.494, 17.063], [0.854, 5.222, 21.188], [10.73, 2.045, 15.37], [2.22, 8.72, 22.66], [8.7, 3.364, 14.453], [3.447, 5.405, 18.253], [8.766, 10.467, 22.292], [7.469, 1.722, 22.67], [10.241, 8.734, 17.41], [6.268, 8.757, 19.048], [4.66, 5.213, 22.71], [0.853, 8.721, 21.185], [6.101, 8.719, 21.191], [10.218, 8.351, 15.177], [6.398, 1.791, 18.804], [1.266, 7.266, 16.948], [1.93, 2.666, 16.991], [4.58, 3.411, 17.44], [9.957, 7.659, 11.596], [8.831, 1.692, 18.871], [6.728, 1.904, 15.63], [3.672, 10.505, 16.879], [1.614, 10.109, 14.348], [4.922, 5.26, 16.079], [2.861, 6.016, 13.368], [6.762, 5.196, 19.096], [10.734, 4.833, 15.29], [3.966, 7.669, 14.286], [6.325, 10.302, 16.986], [5.724, 0.315, 14.155], [5.763, 3.917, 12.744], [1.476, 10.111, 12.826], [10.141, 5.234, 18.068], [0.166, 9.506, 14.299], [2.903, 6.658, 14.905]]}, "run_times": ["melt and quench of 2 cells with the learned potential PET-MAD, 64 runs (160 atoms): 2,404 to 5,234 s each on 4 vCPUs (AMD EPYC, Intel Xeon).", "r²SCAN relaxation, 128 runs (160 atoms): 104 to 851 s each on 16 vCPUs (AMD EPYC, Intel Xeon).", "HSE06 single point, 4 runs (160 atoms): 372 to 573 s each on 16 vCPUs (AMD EPYC, Intel Xeon)."]}